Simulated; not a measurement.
{"formula": "Sc2AgAl2", "space_group": "P4/mbm", "property": "relaxed structure and formation energy", "method": {"name": "r²SCAN", "program": "dft", "known_error": "On alloys and other crystals with few anions or none in our tests, it missed measured formation enthalpies by 0.05 eV per atom and volumes by 1.5% on average. Its competing phases and elements may have used any of our builds. Put on one zero, their energies agreed within 0.13 meV per atom in nine of ten, but about one magnetic run in fifty ended in another state."}, "notes": ["A learned potential took the relaxation's first steps, and DFT finished it. No distortion of lower symmetry was looked for, except any that an order of spins or orbitals brings, so the crystal may be unstable against one.", "The hull is built from a list of measured and predicted phases of these elements, in the same method. Most of those were relaxed by a learned potential and then loosely by DFT, which in a few left the potential's cell as it was.", "In our tests the cohesive energies of 22 transition metals missed by 0.4 eV per atom on average, and a compound carries its elements' errors in proportion.", "The states at the Fermi level are averaged over about 0.1 eV.", "The formation energy is relative to hcp Sc (ferromagnetic in r²SCAN, unlike the real metal; the moments lower that metal by about 40 meV per Sc atom), fcc Ag and fcc Al.", "Our list of phases has no other structure of this formula, so none was compared."], "values": {"formation_energy_eV_per_atom": -0.391, "energy_above_hull_meV_per_atom": 49, "cohesive_energy_eV_per_atom": 4.01, "band_gap_eV": 0.0, "states_at_fermi_level_per_eV_per_atom": 0.69, "unenhanced_sommerfeld_coefficient_mJ_per_K2_per_mol_of_atoms": 1.62, "density_g_per_cm3": 4.26, "volume_Å3_per_atom": 19.61, "magnetic_order": "none", "dimensions_of_bonding": 3, "is_polar": false, "nearest_neighbours_Å": {"Al–Al": 2.6, "Ag–Al": 2.61, "Sc–Al": 2.87}, "neighbours": {"Sc": "6 Al (2 at 2.87 and 4 at 2.97 Å), 5 Sc (1 at 3.14 and 4 at 3.56 Å) and 4 Ag at 3.32 Å", "Ag": "4 Al at 2.61 Å and 8 Sc at 3.32 Å [cuboctahedron]", "Al": "1 Al at 2.60 Å, 2 Ag at 2.61 Å and 6 Sc (2 at 2.87 and 4 at 2.97 Å)"}, "lowest_mixture_of_other_formulas": [{"formula": "Sc2AgAl3", "space_group": "P6_3/mmc", "share_of_atoms": 0.4, "formation_energy_eV_per_atom": -0.475, "structure_is_from": "our own calculations"}, {"formula": "ScAl", "space_group": "Pbam", "share_of_atoms": 0.4, "formation_energy_eV_per_atom": -0.479, "structure_is_from": "OQMD"}, {"formula": "ScAg2", "space_group": "I4/mmm", "share_of_atoms": 0.2, "formation_energy_eV_per_atom": -0.292, "structure_is_from": "the Materials Project"}], "energy_above_that_mixture_meV_per_atom": 49}, "structure": {"cell": {"a": 6.733, "c": 4.326}, "sites": [["Sc", "4g", 0.1651, 0.6651, 0], ["Ag", "2b", 0, 0, 0.5], ["Al", "4h", 0.3636, 0.8636, 0.5]], "relaxed_in": "r²SCAN", "before_relaxation": {"source": "a calculated one from the Alexandria database", "space_group": "P4/mbm", "cell": {"a": 6.785, "c": 4.306}, "sites": [["Sc", "4g", 0.165, 0.665, 0], ["Ag", "2b", 0, 0, 0.5], ["Al", "4h", 0.3643, 0.8643, 0.5]]}}, "notes_on_the_results": {"notes": ["No lower state came from starting with parallel or opposed spins. The first, coarse run had moments, which died in the relaxation."]}, "run_times": {"relaxation_and_ground_state": ["The learned potential PET-MAD, first guess at the structure, which DFT may not use (10 atoms): 16 s on 4 vCPUs (AMD EPYC).", "r²SCAN single point, 12 runs (10 atoms): from 8 s (200 k-points, light settings) to 27 s (160 k-points, spin-polarised, light settings) on 4 vCPUs (AMD EPYC), summing to 3.0 min.", "r²SCAN single point, 6 runs (20 atoms, spin-polarised, light settings): from 9 s to 14 s (both of those: 100 k-points) on 16 vCPUs (AMD EPYC), summing to 62 s.", "r²SCAN relaxation, 2 runs (10 atoms, 192 k-points, spin-polarised, 6 steps): 13 to 18 s each on 16 vCPUs (AMD EPYC).", "r²SCAN single point with band energies (10 atoms, 216 k-points, bands at 115 k-points): 8 s on 16 vCPUs (AMD EPYC).", "Together these used 40 vCPU-minutes."]}}